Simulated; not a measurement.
{"material": "TiSb₂ on InP(001)", "family": "metallic compounds on III–V and II–VI semiconductors", "design": {"semiconductor": "InP", "face": "(001)", "contact": "TiSb2"}, "name": "TiSb₂ on InP(001)", "semiconductor": "InP", "semiconductor_face": "(001)", "contact": "TiSb2", "contact_structure": "relaxed from COD 8100156", "contact_space_group": "I4/mcm", "spin": "none, so any magnetic order is left out", "terminating_element": null, "segregated_element": null, "method": "Periodic cells of alternating semiconductor and contact, each with two interfaces and its own orientation of the contact, which takes the strain. The learned potential PET-MAD chose each cell's endings and arrangement. Our DFT code then relaxed all but the semiconductor's middle in r²SCAN (PAW, 480 eV). A barrier joins r²SCAN's Fermi level to the bulk's HSE06 band edges through the electrostatic potential in that middle, with spin–orbit coupling in the valence edge. It and the interface energy are means of the cell's two interfaces. The interface energy is against the bulk semiconductor and the strained contact, whose strain energy is the learned potential's, at the chemical potentials given, which are in the middle of any range that is left free, and against the pure element for any added atoms. That with no reservoir has each cell at the potentials that favour it least, of those that the two crystals allow. A relaxation has settled once its forces are under 0.12 eV/Å and the next step promises under 0.03 eV, or once they are under 0.35 eV/Å and two steps have gained under 0.03 eV.", "check_against_measurements": {"summary": "This method failed its comparison with measurements on such contacts. Against 47 published barriers of cleanly laid contacts on III–V crystals, nearly all pure metals and two on an antimony-covered face, it was 0.30 eV off (root mean square), and 0.19 eV too low on average. The difference between two contacts on one crystal was 0.22 eV off, which is worse than the 0.17 eV of predicting none, though the difference between two semiconductors under one metal did beat that. These compounds, the ordered alloys and interface energies are unchecked. So these values are this method's, and aren't known to be a real contact's.", "properties": {}}, "notes": ["with one cell, the barrier is that of the arrangement found, and another search could give a different one", "every interface is clean and at 0 K; the search lets the outer 3 to 4 Å of each crystal mix, which for a reactive metal can take up most or all of the contact, as that may be only 11 Å thick", "the search is short and can miss the lowest arrangement, and the barriers have no image lowering or band bending", "the k-mesh is shifted to leave out the zone's centre, so states at a band's very edge aren't sampled; a negative barrier means that the Fermi level lies in the band, and its size is rough", "VASP supplied the band edges' small steps from the k-mesh to the true extrema, and the spin–orbit shift"], "caution": "Some of these results are doubtful; see the notes after them.", "electron_barrier_eV": 0.37, "hole_barrier_eV": 0.97, "hse06_band_gap_eV": 1.34, "interface_energy_J_per_m2": 0.8, "interface_energy_with_no_reservoir_J_per_m2": 1.17, "values_are": "means over the cells", "cells_without_a_result": 0, "barrier_standard_error_eV": 0.14, "barrier_standard_error_is": "from the 0.14 eV by which such a contact's cells usually scatter", "chemical_potentials_against_the_elements_eV": {"In": -0.38, "P": -0.38, "Ti": -0.63, "Sb": -0.32}, "cells": [{"contact_face": "(001)", "contact_strains_percent": [-1.4, -1.4], "area_angstrom2": 87.1, "formula": "In41P45Sb32Ti20", "electron_barrier_eV": 0.37, "hole_barrier_eV": 0.97, "interface_energy_J_per_m2": 0.8, "rough_electron_barriers_at_the_semiconductors_upper_and_lower_faces_from_the_field_in_its_middle_eV": [0.44, 0.29], "k_mesh": [4, 4, 1], "largest_force_eV_per_angstrom": 0.096, "relaxation_settled": true, "thickest_mixed_layer_angstrom": 0.0, "contact_atoms": 52, "contact_atoms_over_3.6_angstrom_from_the_semiconductors": 30, "structure_from_the_learned_potential": {"lattice_angstrom": [[4.174, 8.349, 0.0], [-8.349, 4.174, 0.0], [-3.866, -2.416, 38.11]], "species": ["Ti", "Ti", "Ti", "Ti", "Sb", "Sb", "Sb", "Sb", "Sb", "Sb", "Sb", "Sb", "Ti", "Ti", "Ti", "Ti", "P", "Ti", "P", "P", "P", "P", "P", "In", "In", "In", "In", "In", "P", "P", "P", "P", "P", "In", "In", "In", "In", "In", "P", "P", "P", "P", "P", "In", "In", "In", "In", "In", "P", "P", "P", "P", "P", "In", "In", "In", "In", "In", "P", "P", "P", "P", "P", "In", "In", "In", "In", "In", "P", "P", "P", "P", "P", "In", "In", "In", "In", "In", "P", "P", "P", "P", "P", "In", "In", "In", "In", "In", "P", "P", "P", "P", "P", "In", "In", "In", "In", "In", "P", "P", "In", "P", "P", "Ti", "Ti", "Ti", "Sb", "Sb", "Sb", "Sb", "Sb", "Sb", "Sb", "Sb", "Ti", "Ti", "Ti", "Ti", "Sb", "Sb", "Sb", "Sb", "Sb", "Sb", "Sb", "Sb", "Ti", "Ti", "Ti", "Ti", "Sb", "Sb", "Sb", "Sb", "Sb", "Sb", "Sb", "Sb"], "cartesian_positions_angstrom": [[-3.884, 4.6, -16.219], [0.25, 2.49, -16.174], [-1.824, 8.742, -16.172], [2.36, 6.676, -16.139], [-4.127, 2.109, -14.883], [-6.2, 8.342, -14.865], [-3.474, 10.69, -14.757], [-1.633, 0.83, -14.724], [-0.206, 6.8, -14.693], [-3.536, 7.052, -14.69], [-6.378, 4.863, -14.579], [-1.456, 4.273, -14.454], [-3.979, 4.594, -13.271], [-1.667, 8.944, -13.192], [0.36, 2.453, -13.144], [2.327, 6.624, -13.005], [1.27, 4.527, -12.426], [-4.853, 7.674, -12.407], [-0.888, 0.587, -12.273], [-0.11, 7.382, -12.163], [-4.441, 2.459, -12.096], [-3.806, 9.822, -12.111], [-4.129, 5.79, -11.223], [-2.322, 2.002, -10.581], [-6.676, 6.197, -10.459], [-1.788, 6.306, -10.38], [-2.079, 10.493, -10.249], [2.135, 6.317, -10.219], [-1.954, 4.096, -9.011], [-6.264, 8.298, -8.876], [-6.356, 4.219, -8.834], [-2.031, 8.36, -8.833], [2.026, 8.445, -8.803], [-0.011, 8.383, -7.29], [-4.111, 4.206, -7.518], [-4.175, 8.314, -7.408], [-0.054, -0.002, -7.326], [0.024, 4.145, -7.379], [-4.169, 2.165, -5.92], [-4.161, 6.233, -5.939], [-4.183, 10.402, -5.912], [0.002, 2.087, -5.88], [-0.006, 6.245, -5.904], [2.087, 6.262, -4.428], [-2.087, 2.087, -4.428], [-2.087, 6.262, -4.428], [-2.087, 10.436, -4.428], [-6.262, 6.262, -4.428], [2.087, 8.349, -2.952], [-2.087, 4.174, -2.952], [-2.087, 8.349, -2.952], [-6.262, 4.174, -2.952], [2.087, 4.174, -2.952], [-4.174, 8.349, -1.476], [0.0, 0.0, -1.476], [0.0, 4.174, -1.476], [0.0, 8.349, -1.476], [-4.174, 4.174, -1.476], [-4.174, 10.436, 0.0], [0.0, 2.087, 0.0], [0.0, 6.262, 0.0], [-4.174, 2.087, 0.0], [-4.174, 6.262, 0.0], [-2.087, 6.262, 1.476], [-2.087, 10.436, 1.476], [-6.262, 6.262, 1.476], [2.087, 6.262, 1.476], [-2.087, 2.087, 1.476], [-2.087, 8.349, 2.952], [-6.262, 4.174, 2.952], [2.087, 4.174, 2.952], [2.087, 8.349, 2.952], [-2.087, 4.174, 2.952], [0.0, 4.174, 4.428], [0.0, 8.349, 4.428], [-4.174, 4.174, 4.428], [-4.174, 8.349, 4.428], [0.0, 0.0, 4.428], [0.007, 6.249, 5.94], [-4.22, 2.091, 5.884], [-4.185, 6.248, 5.908], [-4.188, 10.448, 5.89], [0.059, 2.093, 5.908], [-6.225, 6.298, 7.461], [2.117, 6.256, 7.415], [-2.09, 2.092, 7.263], [-2.114, 6.185, 7.397], [-2.128, 10.447, 7.388], [-2.172, 8.314, 8.787], [2.104, 8.434, 8.808], [-2.127, 4.047, 8.858], [-6.088, 8.393, 8.948], [-6.286, 4.17, 8.938], [-0.065, 8.443, 10.151], [0.065, 4.285, 10.219], [-0.04, 0.243, 10.411], [-4.19, 3.939, 10.453], [-3.991, 8.625, 10.656], [-3.569, 6.099, 11.789], [0.734, 2.339, 11.782], [-0.921, 6.256, 11.872], [-0.825, 10.293, 11.959], [2.774, 7.28, 12.188], [-3.464, 10.438, 12.916], [0.615, 8.471, 13.027], [-5.587, 6.327, 13.078], [-5.402, 8.819, 14.305], [-5.87, 3.828, 14.318], [0.159, 2.436, 14.31], [-1.894, 8.568, 14.409], [0.399, 5.92, 14.447], [-3.314, 2.537, 14.506], [3.158, 8.221, 14.531], [-3.177, 6.049, 14.61], [-1.449, 4.248, 15.859], [-3.555, 10.492, 15.898], [0.571, 8.389, 15.943], [-5.698, 6.341, 15.923], [-3.825, 8.0, 17.395], [-1.726, 1.757, 17.361], [2.266, 6.542, 17.437], [-3.985, 4.472, 17.403], [-7.525, 4.653, 17.406], [-1.282, 6.719, 17.444], [-1.087, 10.27, 17.414], [0.992, 4.01, 17.421], [-3.594, 10.506, 18.911], [-1.507, 4.236, 18.925], [0.592, 8.426, 18.924], [-5.676, 6.339, 18.929], [0.343, 5.917, 20.419], [-5.894, 3.846, 20.369], [-1.906, 8.649, 20.392], [0.157, 2.396, 20.401], [-3.376, 2.59, 20.392], [-5.466, 8.827, 20.425], [3.064, 8.202, 20.422], [-3.181, 6.098, 20.435]]}, "structure_relaxed_in_r2scan": {"lattice_angstrom": [[4.174, 8.349, 0.0], [-8.349, 4.174, 0.0], [-3.875, -2.428, 38.007]], "species": ["Ti", "Ti", "Ti", "Ti", "Sb", "Sb", "Sb", "Sb", "Sb", "Sb", "Sb", "Sb", "Ti", "Ti", "Ti", "Ti", "P", "Ti", "P", "P", "P", "P", "P", "In", "In", "In", "In", "In", "P", "P", "P", "P", "P", "In", "In", "In", "In", "In", "P", "P", "P", "P", "P", "In", "In", "In", "In", "In", "P", "P", "P", "P", "P", "In", "In", "In", "In", "In", "P", "P", "P", "P", "P", "In", "In", "In", "In", "In", "P", "P", "P", "P", "P", "In", "In", "In", "In", "In", "P", "P", "P", "P", "P", "In", "In", "In", "In", "In", "P", "P", "P", "P", "P", "In", "In", "In", "In", "In", "P", "P", "In", "P", "P", "Ti", "Ti", "Ti", "Sb", "Sb", "Sb", "Sb", "Sb", "Sb", "Sb", "Sb", "Ti", "Ti", "Ti", "Ti", "Sb", "Sb", "Sb", "Sb", "Sb", "Sb", "Sb", "Sb", "Ti", "Ti", "Ti", "Ti", "Sb", "Sb", "Sb", "Sb", "Sb", "Sb", "Sb", "Sb"], "cartesian_positions_angstrom": [[-3.888, 4.614, -16.226], [0.251, 2.506, -16.196], [-1.822, 8.764, -16.174], [2.359, 6.702, -16.172], [-4.116, 2.129, -14.914], [-6.233, 8.374, -14.887], [-3.485, 10.685, -14.751], [-1.605, 0.833, -14.718], [-0.203, 6.852, -14.682], [-3.563, 7.045, -14.711], [-6.361, 4.889, -14.563], [-1.464, 4.285, -14.462], [-3.959, 4.59, -13.29], [-1.591, 8.985, -13.182], [0.337, 2.468, -13.185], [2.331, 6.616, -13.014], [1.278, 4.526, -12.446], [-4.874, 7.614, -12.422], [-0.924, 0.612, -12.265], [-0.108, 7.398, -12.113], [-4.402, 2.45, -12.043], [-3.764, 9.762, -12.16], [-4.122, 5.779, -11.21], [-2.329, 2.01, -10.537], [-6.681, 6.159, -10.491], [-1.792, 6.317, -10.371], [-2.064, 10.457, -10.254], [2.134, 6.362, -10.236], [-1.955, 4.102, -9.003], [-6.256, 8.314, -8.923], [-6.36, 4.196, -8.84], [-2.046, 8.352, -8.81], [2.027, 8.448, -8.779], [-0.02, 8.375, -7.276], [-4.116, 4.197, -7.52], [-4.195, 8.317, -7.413], [-0.049, -0.007, -7.315], [0.044, 4.138, -7.399], [-4.171, 2.16, -5.91], [-4.168, 6.231, -5.941], [-4.185, 10.4, -5.904], [0.006, 2.091, -5.88], [-0.004, 6.231, -5.903], [2.087, 6.262, -4.428], [-2.087, 2.087, -4.428], [-2.087, 6.262, -4.428], [-2.087, 10.436, -4.428], [-6.262, 6.262, -4.428], [2.087, 8.349, -2.952], [-2.087, 4.174, -2.952], [-2.087, 8.349, -2.952], [-6.262, 4.174, -2.952], [2.087, 4.174, -2.952], [-4.174, 8.349, -1.476], [0.0, 0.0, -1.476], [0.0, 4.174, -1.476], [0.0, 8.349, -1.476], [-4.174, 4.174, -1.476], [-4.174, 10.436, 0.0], [0.0, 2.087, 0.0], [0.0, 6.262, 0.0], [-4.174, 2.087, 0.0], [-4.174, 6.262, 0.0], [-2.087, 6.262, 1.476], [-2.087, 10.436, 1.476], [-6.262, 6.262, 1.476], [2.087, 6.262, 1.476], [-2.087, 2.087, 1.476], [-2.087, 8.349, 2.952], [-6.262, 4.174, 2.952], [2.087, 4.174, 2.952], [2.087, 8.349, 2.952], [-2.087, 4.174, 2.952], [0.0, 4.174, 4.428], [0.0, 8.349, 4.428], [-4.174, 4.174, 4.428], [-4.174, 8.349, 4.428], [0.0, 0.0, 4.428], [0.002, 6.25, 5.935], [-4.229, 2.091, 5.882], [-4.189, 6.25, 5.906], [-4.193, 10.448, 5.895], [0.059, 2.095, 5.906], [-6.224, 6.306, 7.468], [2.103, 6.247, 7.42], [-2.095, 2.088, 7.254], [-2.117, 6.196, 7.397], [-2.131, 10.45, 7.397], [-2.192, 8.322, 8.798], [2.086, 8.436, 8.808], [-2.129, 4.051, 8.849], [-6.096, 8.393, 8.972], [-6.278, 4.18, 8.944], [-0.078, 8.476, 10.16], [0.045, 4.259, 10.229], [-0.048, 0.257, 10.382], [-4.174, 3.954, 10.459], [-3.997, 8.666, 10.698], [-3.512, 6.088, 11.849], [0.696, 2.31, 11.825], [-0.856, 6.286, 11.85], [-0.827, 10.319, 11.925], [2.797, 7.306, 12.192], [-3.448, 10.458, 12.929], [0.628, 8.479, 13.054], [-5.588, 6.326, 13.049], [-5.385, 8.816, 14.3], [-5.879, 3.85, 14.336], [0.169, 2.437, 14.355], [-1.875, 8.591, 14.404], [0.391, 5.914, 14.452], [-3.317, 2.556, 14.494], [3.162, 8.201, 14.541], [-3.173, 6.066, 14.629], [-1.453, 4.245, 15.911], [-3.546, 10.484, 15.939], [0.571, 8.388, 15.969], [-5.68, 6.332, 15.928], [-3.831, 7.989, 17.382], [-1.742, 1.756, 17.379], [2.268, 6.545, 17.412], [-3.983, 4.472, 17.381], [-7.508, 4.638, 17.402], [-1.262, 6.709, 17.466], [-1.086, 10.253, 17.397], [0.998, 3.983, 17.395], [-3.599, 10.492, 18.871], [-1.512, 4.227, 18.887], [0.591, 8.431, 18.883], [-5.669, 6.333, 18.89], [0.328, 5.924, 20.357], [-5.908, 3.849, 20.327], [-1.916, 8.675, 20.338], [0.169, 2.402, 20.348], [-3.37, 2.581, 20.339], [-5.467, 8.826, 20.348], [3.055, 8.183, 20.364], [-3.21, 6.096, 20.373]]}}], "notes_on_the_results": {"notes": ["in cell 1 the two interfaces together are rich in the semiconductor's anions, as the search could choose among a face's endings and add atoms; a real contact with fewer to draw on could have another barrier", "the search could add or remove atoms at the chemical potentials given, as if from a reservoir, and the interface energy includes what that gained; had the two crystals been their only source, with pure elements left over, the same cells would give 1.17 J/m², or less if those elements reacted in turn"]}, "run_times": ["structure search with the learned potential PET-MAD, 4 runs (138 to 173 atoms): 639 to 883 s each on 16 vCPUs (AMD EPYC).", "r²SCAN relaxation in our DFT code (138 atoms): 100 s on 16 vCPUs (AMD EPYC).", "r²SCAN single point in our DFT code (138 atoms): 1,619 s on 16 vCPUs (Intel Xeon)."]}